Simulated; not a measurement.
{"molecule": "SiFClI", "what": "The cross section and rate for the ionisation of chlorofluoroiodosilyl radical by electrons, with its polarisability, in the gas", "formula": "ClFISi", "about": "Each species is calculated as one molecule in vacuum, in its lowest form found. Molecules are chosen to fill series, and some have never been made.", "series": ["The ions of SiClIX, in the gas", "The ions of SiFIX, in the gas", "The ions of SiFClX, in the gas", "The ions of SiFₙClI, in the gas", "The ions of SiFClₙI, in the gas", "The ions of SiFClIₙ, in the gas"], "method": {"structure": "The lowest form found of the neutral, a doublet, from starts that the learned potential OrbMol-v2 proposed. It was relaxed in ωB97X-D3(BJ), in PySCF.", "cross_section": "The binary-encounter-Bethe (BEB) model of Kim and Rudd (Phys. Rev. A 50, 3954), a formula with no fitted constant, on the binding and kinetic energies of Hartree–Fock orbitals from PySCF 2.15.1. Those are in def2-TZVP. The level with the largest share (86%) of the orbital that ωB97X-D3(BJ)'s ion lacks is moved to ωB97M-V's vertical ionisation energy, as is any that lies above that, and the others keep Hartree–Fock's energies, which are often too deep. The rates depend strongly on those levels, so they're rougher than the peak. It's the total over all the ions that a collision gives, but leaves out excitation followed by autoionisation. Orbitals of like energies are listed together. Atoms beyond Ne have that basis uncontracted, and SBKJC core potentials, after Huo and Kim (Chem. Phys. Lett. 319, 576). Ionisation from those cores is left out.", "on_G₀W₀'s_levels": "The same sum, on ωB97X-D3(BJ)'s orbitals in that basis, with their binding energies from PySCF's G₀W₀ (density-fitted, by analytic continuation), and with no level moved. Each estimates a band of the photoelectron spectrum, without spin–orbit coupling, though beyond about 20 eV a real band often breaks up into satellites. Levels that DFT puts deeper than 40 eV only keep DFT's energies, and are marked so. A level's make-up is Löwdin's, in the free atoms' orbitals. Each spin has levels of its own, which only roughly stand for the ion's multiplets.", "dipole_and_polarisability": "ωB97M-V without its VV10 term, in PySCF, with all electrons in x2c-TZVPPall and diffuse functions. The polarisability is the electronic part alone, from the dipole in small static fields."}, "checks_against_measurements": ["On 13 measured peak cross sections of main-group molecules (etchants, CO2 and halides of Si, Ga, Ge and Sn), BEB on Hartree–Fock's levels is off by a mean of 1.54 Å² (20.6%), and it misses the limits that were set beforehand (20% in values, 50% in their differences, and 85% of those with the right sign). Its mean signed error is -9.8%, and its largest is 3.71 Å². Its differences between related molecules are 38% off, and 10 of the 11 that are clearly not zero have the right sign. On those 13, BEB on G₀W₀'s levels is off by 22.7%, and misses the limits too. On 7 more (alcohols, oxides of nitrogen and C2H2), which are too few to judge, the two are off by 12.5% and 20.6%, or 16.1% and 19.5% with a rough value for SiMe4.", "The rates, and the cross sections away from the peak, aren't checked.", "On 240 measured photoelectron bands up to 20 eV, of 50 small closed-shell molecules with no metal (matched in order), G₀W₀ is off by a mean of 0.24 eV (1.6%) and at most 1.0 eV, which passes the limit of 3% that was set beforehand. On 58 measured first bands of closed shells, many with heavy atoms, G₀W₀ is off by a mean of 0.15 eV (1.3%) and at most 0.5 eV, which passes the limit of 3% that was set beforehand. Radicals' aren't checked.", "On 16 measured polarisabilities (of hydrides, halides, three metallocenes and OsO4), ωB97M-V is off by a mean of 0.31 Å³ (3.6%), which passes the limit of 6% that was set beforehand, as do its trends. It had no case like this one, so this counts as unchecked."], "vertical_ionisation_energy_eV": {"ωB97M-V": 8.84, "PBE0-D3(BJ)": 8.99, "r²SCAN-D4": 8.97, "B2GP-PLYP-D3(BJ)": 8.89, "CCSD(T)": 8.86}, "Hartree–Fock_orbitals_[binding_eV,kinetic_eV,electrons]": [[9.9, 18.9, 1, "moved to the ionisation energy"], [10.8, 13.9, 3], [11.2, 15.4, 1], [12.9, 20.2, 1], [13.5, 23.1, 2], [13.9, 22.9, 2], [14.2, 21.9, 1], [16.5, 27.8, 1], [17.3, 30.3, 1], [18.8, 77.7, 3], [19.0, 77.8, 1], [20.9, 67.6, 1], [21.4, 63.6, 1], [25.2, 10.8, 2], [30.6, 14.3, 2], [44.0, 102.4, 2], [716.1, 1013.4, 2]], "BEB_cross_section_Å²": {"10 eV": 0.14, "12 eV": 0.718, "15 eV": 2.24, "20 eV": 4.89, "30 eV": 8.4, "50 eV": 11.0, "70 eV": 11.3, "100 eV": 10.8, "200 eV": 8.29, "500 eV": 4.78, "1000 eV": 2.88}, "its_peak": {"eV": 66, "Å²": 11.3}, "BEB_rate_coefficient_for_Maxwellian_electrons_m³_per_s": {"kT = 2 eV": {"value": 3.9e-16, "with_the_methods'_highest_and_lowest_ionisation_energies": [3.7e-16, 3.9e-16]}, "kT = 3 eV": {"value": 2.9e-15, "with_the_methods'_highest_and_lowest_ionisation_energies": [2.9e-15, 2.9e-15]}, "kT = 5 eV": {"value": 1.8e-14, "with_the_methods'_highest_and_lowest_ionisation_energies": [1.8e-14, 1.8e-14]}, "kT = 10 eV": {"value": 8.6e-14, "with_the_methods'_highest_and_lowest_ionisation_energies": [8.6e-14, 8.6e-14]}}, "on_G₀W₀'s_levels": {"G₀W₀_levels_[binding_eV,kinetic_eV,electrons,make-up]": [[9.2, 21.5, 1, "29% Si 3p, 28% I 5p"], [10.6, 14.8, 3, "91% I 5p"], [10.8, 15.5, 1, "84% I 5p"], [12.4, 22.5, 1, "55% Cl 3p, 31% I 5p"], [12.8, 24.8, 2, "82% Cl 3p"], [13.1, 25.7, 2, "64% Cl 3p"], [13.4, 26.8, 1, "43% Cl 3p, 30% I 5p"], [15.5, 41.9, 1, "37% Cl 3p, 34% F 2p"], [15.9, 46.9, 1, "42% F 2p, 26% Cl 3p"], [16.5, 72.3, 3, "83% F 2p"], [16.6, 65.1, 1, "71% F 2p"], [18.9, 57.3, 2, "60% F 2p"], [22.0, 10.7, 2, "80% I 5s"], [26.0, 14.4, 2, "81% Cl 3s"], [37.7, 102.6, 2, "86% F 2s"], [674.4, 1012.9, 2, "100% F 1s", "DFT's"]], "BEB_cross_section_Å²": {"10 eV": 0.0767, "12 eV": 0.748, "15 eV": 2.48, "20 eV": 5.39, "30 eV": 9.23, "50 eV": 12.0, "70 eV": 12.3, "100 eV": 11.7, "200 eV": 9.01, "500 eV": 5.18, "1000 eV": 3.12}, "its_peak": {"eV": 66, "Å²": 12.3}, "BEB_rate_coefficient_for_Maxwellian_electrons_m³_per_s": {"kT = 2 eV": 4e-16, "kT = 3 eV": 3.2e-15, "kT = 5 eV": 2e-14, "kT = 10 eV": 9.5e-14}, "agreement": "Its first level, at 9.23 eV, is 4% above ωB97M-V's vertical ionisation energy without its spin–orbit shift. Its peak is 9% above that on Hartree–Fock's levels, and its rate at kT = 3 eV is 8% above theirs."}, "in_ωB97M-V": {"dipole_moment_D": 0.89, "mean_polarisability_Å³": 11.5}, "atoms_in_ωB97X-D3(BJ)_Å": "Si 0.000 0.000 0.000; F 1.140 -0.837 -0.740; Cl 0.653 1.930 0.107; I -0.327 -0.922 2.207", "run_times": ["ωB97X-D3(BJ) relaxations of a neutral species, with its vibrations, and its single points in four functionals and with spin–orbit coupling, and its ions at that structure, its Hartree–Fock orbitals and its dipole in small fields, in PySCF (4 atoms): 399 s on 4 vCPUs (AMD EPYC).", "ωB97X-D3(BJ) single points of a neutral and its cation, with the neutral's Hartree–Fock orbitals and G0W0 levels, in PySCF (4 atoms): 81 s on 4 vCPUs (AMD EPYC)."]}